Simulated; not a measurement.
{"formula": "Cd3NpO6", "space_group": "R-3", "property": "electric field gradients and quadrupole couplings", "method": {"name": "r²SCAN+U (U = 1 eV on Np)", "program": "dft", "known_error": "In our tests on 74 crystals, none a known magnet or with a U, 83 quadrupole couplings lay typically 10% from the measured ones, but small ones can be far off, and in four salts with nearly degenerate d orbitals Fe's Mössbauer splittings were mostly 1.6 to 3 times too large."}, "notes": ["The gradients are for atoms at rest. Vzz is the tensor's principal value of largest size. A coupling is the size of eQVzz/h, for the isotope's tabulated quadrupole moment Q (Stone, IAEA, INDC(NDS)-0833, 2021). A site's number counts its element's sites in the structure's order.", "Spin–orbit coupling is left out, which can move the gradients at and beside Np. In our tests it moved some heavy elements' by next to nothing, and Bi's in Bi₂Se₃ by over half.", "The gradients are those of the magnetic state, whose order, uneven filling of the orbitals or slight distortion can give a site a gradient or an asymmetry that the structure's symmetry forbids. Where it makes a site's atoms differ, the largest is given. An NQR line leaves out the hyperfine field of that order, which would split it.", "The remaining notes are on the crystal's structure and ground state.", "The ground state's moments on neptunium are the spins alone, without the orbital moments that spin–orbit coupling brings. The real moments on neptunium, and their order, may be quite different, or they may vanish.", "With spin–orbit coupling a gap in r²SCAN+U is usually too narrow, so it needn't be nearer the real one than the gap without.", "r²SCAN+U can choose the wrong magnetic order, or give one to a crystal that really has none."], "caution": "Some of these results are doubtful; see the notes after them.", "values": {"sites": {"Cd": {"Vzz_1e21_V_per_m2": 4.91, "asymmetry": 0.99}, "Np1": {"Vzz_1e21_V_per_m2": null}, "Np2": {"Vzz_1e21_V_per_m2": null}, "O1": {"Vzz_1e21_V_per_m2": -2.88, "asymmetry": 0.73, "Vzz_axis": "at 73° to its shortest bond (to Np)", "isotope": "17O", "quadrupole_coupling_size_MHz": 1.78, "highest_NQR_line_MHz": 0.493}, "O2": {"Vzz_1e21_V_per_m2": 2.58, "asymmetry": 0.38, "Vzz_axis": "at 28° to its shortest bond (to Np)", "isotope": "17O", "quadrupole_coupling_size_MHz": 1.6, "highest_NQR_line_MHz": 0.467}}}, "structure": {"cell": {"a": 9.445, "c": 11.164}, "sites": [["Cd", "18f", 0.0406, 0.2689, 0.2091], ["Np", "3a", 0, 0, 0], ["Np", "3b", 0, 0, 0.5], ["O", "18f", 0.0224, 0.1845, 0.8872], ["O", "18f", 0.0242, 0.1969, 0.4005]], "relaxed_in": "r²SCAN+U (U = 1 eV on Np)", "starting_structure": "a calculated one from the Alexandria database"}, "ground_state": {"method": "r²SCAN+U", "program": "dft", "energy_above_hull_meV_per_atom": 3, "magnetic_order": "ferrimagnetic", "kind_of_order_is_decided_in_this_method": false}, "notes_on_the_results": {"notes": ["In 10²¹ V/m², Vzz comes out as −17.6 (asymmetry 0.00) at Np1 and +28.0 (asymmetry 0.00) at Np2. That isn't given as a value, since the f shell may be partly filled, and this calculation can't be relied on for which of its orbitals are filled.", "By Löwdin's projections, O1's p orbital along the axis of Vzz holds 1.72 electrons, and the two across it 1.64 each on average; O2's p orbital along the axis of Vzz holds 1.61 electrons, and the two across it 1.70 each on average. These counts move charge from anions to cations, so they compare only between sites with like neighbours, and to about 0.03 electron. In our tests an imbalance of under 0.2 electron followed the gradient poorly.", "Where the asymmetry is near 1, Vzz's sign and axis say little.", "The remaining notes are on the crystal's structure and ground state.", "The magnetic order is undecided, since the lowest states are too close to rank with confidence. Its opposed Np moments are equal, as in an antiferromagnet, and it counts as ferrimagnetic only because no symmetry relates their sites.", "The electrons with a U may settle in several states, and this is the lowest that a search found in this cell."]}, "run_times": {"this_property": ["r²SCAN+U single point with electric field gradients (20 atoms, 128 k-points, spin-polarised): 33 s on 16 vCPUs (Intel Xeon).", "r²SCAN+U single point (20 atoms, 128 k-points, spin-polarised): 45 s on 16 vCPUs (Intel Xeon).", "Together these used 21 vCPU-minutes."]}}